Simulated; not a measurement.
{"formula": "Zr6Zn2In", "space_group": "Immm", "property": "relaxed structure and formation energy", "method": {"name": "r²SCAN", "program": "dft", "known_error": "On alloys and other crystals with few anions or none in our tests, it missed measured formation enthalpies by 0.05 eV per atom and volumes by 1.5% on average. Its competing phases and elements may have used any of our builds. Put on one zero, their energies agreed within 0.13 meV per atom in nine of ten, but about one magnetic run in fifty ended in another state."}, "notes": ["A learned potential took the relaxation's first steps, and DFT finished it. No distortion of lower symmetry was looked for, except any that an order of spins or orbitals brings, so the crystal may be unstable against one.", "The hull is built from a list of measured and predicted phases of these elements, in the same method. Most of those were relaxed by a learned potential and then loosely by DFT, which in a few left the potential's cell as it was.", "In our tests the cohesive energies of 22 transition metals missed by 0.4 eV per atom on average, and a compound carries its elements' errors in proportion.", "The states at the Fermi level are averaged over about 0.1 eV.", "A label such as Zr1 counts that element's sites, in the structure's order.", "The formation energy is relative to ω-Zr (lower in r²SCAN than its usual form), hcp Zn and tetragonal In.", "Our list of phases has no other structure of this formula, so none was compared."], "caution": "Some of these results are doubtful; see the notes after them.", "structure": {"cell": {"a": 8.575, "b": 8.786, "c": 10.194}, "sites": [["Zr", "8l", 0, 0.2123, 0.1835], ["Zr", "8m", 0.2938, 0, 0.2466], ["Zr", "8n", 0.2972, 0.2901, 0], ["Zn", "4e", 0.1497, 0, 0], ["Zn", "4i", 0, 0, 0.3798], ["In", "2b", 0, 0.5, 0.5], ["In", "2d", 0.5, 0, 0.5]], "relaxed_in": "r²SCAN", "before_relaxation": {"source": "a calculated one from the Alexandria database", "space_group": "Immm", "cell": {"a": 8.532, "b": 8.838, "c": 10.229}, "sites": [["Zr", "8l", 0, 0.2157, 0.1845], ["Zr", "8m", 0.2913, 0, 0.2478], ["Zr", "8n", 0.2951, 0.2892, 0], ["Zn", "4e", 0.1491, 0, 0], ["Zn", "4i", 0, 0, 0.3796], ["In", "2b", 0, 0.5, 0.5], ["In", "2d", 0.5, 0, 0.5]]}}, "values": {"formation_energy_eV_per_atom": -0.183, "energy_above_hull_meV_per_atom": 92, "cohesive_energy_eV_per_atom": 4.57, "band_gap_eV": 0.0, "states_at_fermi_level_per_eV_per_atom": 0.86, "unenhanced_sommerfeld_coefficient_mJ_per_K2_per_mol_of_atoms": 2.03, "density_g_per_cm3": 6.86, "volume_Å3_per_atom": 21.33, "magnetic_order": "antiferromagnetic", "kind_of_order_is_decided_in_this_method": false, "net_moment_μB_per_formula_unit": 0.0, "dimensions_of_bonding": 3, "is_polar": false, "nearest_neighbours_Å": {"Zn–Zn": 2.45, "Zr–Zn": 2.74, "Zn–In": 3.0, "Zr–In": 3.07}, "neighbours": {"Zr1": "3 Zn (1 at 2.74 and 2 at 2.94 Å), 1 In at 3.14 Å and 10 Zr (6 at 3.17 to 3.23 and 4 at 3.67 to 3.74 Å)", "Zr2": "2 Zn at 2.80 and 2.86 Å, 2 In at 3.07 and 3.13 Å and 9 Zr at 3.17 to 3.58 Å", "Zr3": "3 Zn (2 at 2.82 and 1 at 2.85 Å), 2 In at 3.09 and 3.15 Å and 10 Zr at 3.23 to 3.69 Å", "Zn1": "1 Zn at 2.57 Å, 8 Zr (2 at 2.80, 2 at 2.85 and 4 at 2.94 Å) and 1 In at 3.00 Å", "Zn2": "1 Zn at 2.45 Å and 8 Zr (2 at 2.74, 4 at 2.82 and 2 at 2.86 Å)", "In1": "2 Zn at 3.00 Å and 8 Zr (4 at 3.07 and 4 at 3.09 Å)", "In2": "12 Zr (4 at 3.13, 4 at 3.14 and 4 at 3.15 Å) [icosahedron]"}, "lowest_mixture_of_other_formulas": [{"formula": "Zr3In", "space_group": "Pm-3m", "share_of_atoms": 0.444, "formation_energy_eV_per_atom": -0.298, "structure_is_from": "the Materials Project"}, {"formula": "ZrZn", "space_group": "Pm-3m", "share_of_atoms": 0.444, "formation_energy_eV_per_atom": -0.322, "structure_is_from": "the Materials Project"}, {"formula": "Zr", "share_of_atoms": 0.111}], "energy_above_that_mixture_meV_per_atom": 92}, "notes_on_the_results": {"notes": ["The magnetic order is undecided, since the lowest states are too close to rank with confidence. DFT often gives a metal weak moments that the real one lacks, so this one's may not be real."]}, "run_times": {"relaxation_and_ground_state": ["The learned potential PET-MAD, first guess at the structure, which DFT may not use (18 atoms): 12 s on 4 vCPUs (Intel Xeon).", "r²SCAN single point, 2 runs (18 atoms): 9 s (96 k-points, light settings) and 25 s (3×3×3 k-mesh, spin-polarised) on 4 vCPUs (AMD EPYC).", "r²SCAN single point, 53 runs (spin-polarised): from 10 s to 2.7 min (both of those: 18 atoms, 96 k-points, light settings) on 16 vCPUs, summing to 38 min.", "r²SCAN relaxation, 3 runs (spin-polarised, 5 steps): from 39 s (18 atoms, 108 k-points) to 86 s (36 atoms, 63 k-points) on 16 vCPUs, summing to 3.0 min.", "r²SCAN single point with band energies (36 atoms, 128 k-points, bands at 93 k-points, spin-polarised): 2.6 min on 16 vCPUs (AMD EPYC).", "Together these used 12 vCPU-hours."]}}